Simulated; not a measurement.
{"material": "amorphous As₃₂S₆₃Se₅", "family": "infrared chalcogenide glasses", "design": {"base": "S", "second": "As", "second_percent": 32, "third": "Se", "third_percent": 5, "fourth": null, "fourth_percent": 0}, "nominal_atomic_percent": {"As": 32.0, "S": 63.0, "Se": 5.0}, "method": "One cell of this glass, which learned potentials quenched from the melt and DFT then relaxed. One cell's values scatter about the glass's. The melts were cooled under a load, which was chosen to bring six trial glasses near their measured densities. So fast a quench leaves more disorder than a real glass has, and the composition may really crystallise or unmix. VASP then calculated the cells in r²SCAN+rVV10 at one k-point, without spin. A cell counts as relaxed if no force is over 0.15 eV/Å. A learned potential proposes how the ions follow a strain or a field, and directions in which it slides are pinned. That can leave one cell's modulus a fifth too high. The moduli are Voigt's averages, an upper bound. Neighbours are counted within 0.4 Å of the sum of their covalent radii but not across four-membered rings, and their means are over the atoms. The mean bond length averages each kind of bond's median. The formation energy is from the elements' crystals and molecules, whose runs had their own cutoff and k-meshes, with no correction. The electrons' responses are plain r²SCAN's. The spectrum is of independent electrons on a finer mesh, with the empty bands raised by HSE06's shift. Tauc's line is fitted where α is 100,000 to 400,000 per cm. The index is at 1550 nm, from that spectrum alone. The index leaves out the defects' absorption, below the Tauc gap or under 0.25 eV in r²SCAN. A nearly gapless cell's index can be a fifth from the others'.", "check_against_measurements": {"summary": "Against measurements on chalcogenide films and glasses, this method's mean error, and its root-mean-square error in a change, were: density 3% low and 4% (32 cases, and 1 with no value); Young's modulus 14% low and 20% (32 cases); index 7% high and 11% (18 cases); dielectric constant κ 4% high and 24% (8 cases, and 2 with no value); Tauc gap 22% low and 29% (27 cases). Over amorphous materials of all sorts, they were 1% high and 2% for 50 bond lengths, and 1% high and 13% for 53 coordination numbers. Between like materials the Tauc gap did no better than predicting no change. There were too few cases to judge dielectric constant κ. No formation energy or thermal conductivity was compared.", "properties": {"density": {"bar": "met", "least_change_taken_as_resolved": "10%"}, "Young's modulus": {"bar": "missed, with an error in a change of 20%, against a bar of 13% and 44% for predicting no change", "least_change_taken_as_resolved": "22%"}, "refractive index": {"bar": "missed, with an error in a change of 11%, against a bar of 3.5% and 22% for predicting no change", "least_change_taken_as_resolved": "13%"}, "mean bond length": {"bar": "missed, with an error in a change of 2.7% among films, against a bar of 2% and 22% for predicting no change", "least_change_taken_as_resolved": "4%"}, "mean coordination number": {"bar": "missed, with an error in a change of 13% (15% among films), against a bar of 10% and 69% for predicting no change", "least_change_taken_as_resolved": "17%"}}, "failed": {"Tauc gap, between like materials": "an error in a change of 29%, against a bar of 9% and 24% for predicting no change"}}, "atoms_in_the_cell": {"As": 32, "S": 63, "Se": 5}, "density_g_per_cm3": 2.992, "youngs_modulus_gpa": 11.741, "mean_coordination": 2.32, "mean_bond_length_angstrom": 2.254, "formation_energy_ev_per_atom": -0.042, "static_dielectric_constant": 8.377, "refractive_index": 2.394, "tauc_gap_ev": 2.296, "bulk_modulus_gpa": 10.537, "shear_modulus_gpa": 4.467, "electronic_dielectric_constant": 6.23, "hse06_gap_between_levels_at_gamma_ev": 0.78, "failures": [], "structure_from_the_learned_potential": {"cubic_cell_side_angstrom": 13.807, "positions_angstrom": {"As": [[2.654, 8.767, 10.951], [5.64, 9.378, 0.924], [9.096, 10.193, 11.044], [5.156, 12.538, 10.404], [1.047, 2.603, 3.475], [6.334, 5.431, 13.531], [11.927, 3.911, 6.63], [0.675, 2.098, 7.417], [8.742, 10.949, 0.709], [8.299, 3.726, 2.279], [9.177, 1.836, 7.29], [0.268, 9.551, 13.713], [8.124, 6.685, 6.355], [6.633, 0.143, 2.771], [11.528, 6.659, 0.489], [0.542, 12.836, 3.6], [4.17, 1.04, 4.395], [0.473, 8.497, 8.194], [0.812, 5.761, 3.516], [9.573, 9.567, 4.721], [11.946, 11.412, 1.531], [10.255, 12.063, 8.335], [1.282, 12.601, 13.697], [3.418, 10.816, 3.877], [9.878, 13.409, 12.569], [2.932, 8.438, 5.862], [5.996, 9.327, 11.397], [5.505, 6.863, 3.956], [6.358, 1.54, 9.158], [2.5, 0.949, 10.096], [13.37, 11.301, 9.191], [12.26, 8.186, 4.034]], "S": [[12.173, 11.56, 7.261], [2.352, 8.752, 3.704], [13.32, 7.379, 1.574], [7.709, 6.499, 9.828], [7.628, 8.737, 5.573], [12.651, 6.025, 4.641], [12.743, 1.908, 4.048], [5.128, 10.513, 9.499], [11.435, 5.68, 8.042], [10.646, 4.95, 9.766], [0.411, 4.141, 1.978], [9.351, 10.028, 8.794], [12.853, 9.161, 9.818], [9.951, 12.359, 2.049], [3.253, 4.182, 8.566], [12.701, 11.275, 3.653], [8.837, 12.301, 6.541], [8.617, 4.641, 9.662], [1.763, 10.837, 1.234], [9.334, 1.008, 10.852], [4.433, 6.14, 0.838], [4.233, 3.856, 10.451], [2.932, 12.728, 10.925], [9.521, 0.209, 5.682], [7.22, 8.342, 13.654], [1.287, 3.809, 8.895], [0.881, 1.579, 11.633], [10.847, 11.577, 11.581], [1.993, 7.299, 9.344], [7.911, 5.73, 1.317], [1.602, 4.126, 5.019], [10.237, 8.225, 2.964], [11.022, 3.755, 12.697], [3.31, 0.698, 2.294], [6.957, 2.27, 7.109], [2.862, 4.308, 11.88], [11.192, 2.645, 0.602], [7.015, 10.857, 2.125], [11.05, 8.529, 6.03], [10.164, 8.174, 11.487], [10.603, 3.782, 2.205], [5.859, 3.2, 0.075], [4.932, 13.705, 1.272], [5.099, 13.657, 8.38], [12.333, 2.26, 8.14], [7.045, 5.428, 4.799], [5.989, 2.161, 3.64], [9.832, 3.429, 5.851], [8.029, 0.003, 9.622], [1.451, 10.551, 8.198], [4.483, 10.077, 5.745], [7.859, 12.575, 13.091], [1.951, 12.017, 5.147], [13.332, 0.335, 5.215], [1.128, 0.164, 8.492], [2.271, 2.533, 12.795], [4.384, 5.297, 2.686], [11.361, 8.643, 13.09], [0.573, 11.171, 12.109], [5.475, 13.004, 4.538], [4.572, 7.564, 11.216], [4.186, 6.565, 5.784], [4.889, 10.607, 12.898]], "Se": [[12.941, 13.448, 0.715], [7.882, 2.388, 0.3], [6.373, 6.628, 8.079], [12.689, 5.214, 12.693], [1.572, 7.741, 12.884]]}}, "structure_relaxed_by_dft": {"cubic_cell_side_angstrom": 13.874, "positions_angstrom": {"As": [[2.716, 8.81, 10.713], [5.802, 9.207, 0.74], [9.197, 10.372, 11.062], [5.104, 12.637, 10.431], [0.941, 2.653, 3.231], [6.542, 5.214, 13.577], [12.007, 3.922, 6.444], [0.679, 2.559, 7.995], [8.749, 11.026, 0.559], [8.553, 3.684, 2.354], [9.176, 1.959, 7.342], [0.201, 9.177, 13.454], [8.285, 6.82, 6.234], [6.767, 13.806, 2.799], [11.608, 6.663, 0.407], [0.608, 12.66, 3.564], [4.431, 0.83, 4.595], [0.532, 8.976, 7.926], [0.688, 5.815, 3.637], [9.557, 9.83, 4.625], [11.906, 11.436, 1.631], [10.307, 12.299, 8.361], [1.154, 12.294, 13.841], [3.514, 10.687, 3.717], [9.789, 13.599, 12.662], [2.953, 8.247, 5.554], [6.022, 9.339, 11.274], [5.605, 6.735, 3.886], [6.33, 1.65, 9.292], [2.396, 0.929, 10.46], [13.372, 11.586, 9.267], [12.329, 8.417, 4.136]], "S": [[12.253, 11.886, 7.296], [2.753, 8.526, 3.313], [13.388, 7.554, 1.365], [8.043, 6.857, 9.733], [7.674, 8.824, 5.384], [12.415, 6.13, 4.409], [12.877, 1.669, 4.017], [5.129, 10.632, 9.469], [11.673, 5.893, 7.641], [11.093, 5.466, 9.533], [0.288, 4.4, 1.926], [9.424, 10.235, 8.817], [12.995, 9.318, 9.676], [9.892, 12.453, 1.912], [2.609, 4.748, 10.16], [12.425, 11.727, 3.824], [8.871, 12.486, 6.596], [9.092, 5.06, 9.726], [1.111, 10.429, 1.275], [9.327, 1.097, 10.889], [4.646, 6.03, 0.772], [3.705, 3.758, 11.641], [2.874, 12.702, 11.028], [9.529, 0.337, 5.739], [7.364, 8.25, 13.443], [0.776, 3.916, 9.908], [0.744, 1.215, 12.073], [10.866, 11.773, 11.683], [2.123, 7.656, 8.84], [8.064, 5.657, 1.327], [1.424, 4.07, 4.928], [10.429, 8.583, 2.878], [10.981, 3.806, 12.669], [3.443, 0.519, 2.536], [6.96, 2.465, 7.264], [2.494, 3.775, 13.311], [11.358, 2.625, 0.428], [7.068, 10.739, 1.99], [11.082, 8.88, 5.998], [10.503, 8.408, 11.431], [10.868, 3.704, 2.091], [6.011, 3.038, 0.259], [4.976, 13.633, 1.381], [4.996, 13.868, 8.485], [12.299, 2.43, 8.133], [7.216, 5.418, 4.807], [6.217, 1.927, 3.753], [9.837, 3.503, 5.84], [8.015, 0.13, 9.649], [1.477, 11.009, 8.332], [4.503, 9.923, 5.598], [7.79, 12.656, 13.04], [1.835, 11.532, 5.046], [0.256, 0.464, 5.099], [0.951, 0.45, 8.789], [2.022, 1.79, 13.567], [4.563, 5.141, 2.594], [11.395, 8.77, 13.175], [0.533, 11.02, 12.081], [5.692, 12.831, 4.602], [4.583, 7.57, 11.021], [4.272, 6.438, 5.722], [4.949, 10.537, 12.868]], "Se": [[12.943, 13.36, 0.619], [8.023, 2.215, 0.49], [6.627, 6.767, 8.041], [12.642, 5.276, 12.601], [1.552, 7.509, 12.465]]}}, "run_times": ["melt and quench on a learned NEP in LAMMPS, and an anneal on PET-MAD-S 1.6, 6 runs (100 atoms): 722 to 1,565 s each on 4 vCPUs (AMD EPYC, Intel Xeon).", "r²SCAN+rVV10 relaxation in VASP, 6 runs (100 atoms): 916 to 4,381 s each on 16 vCPUs (AMD EPYC, Intel Xeon).", "r²SCAN response to a field in VASP, 3 runs (100 atoms): 852 to 4,951 s each on 16 vCPUs (AMD EPYC, Intel Xeon).", "r²SCAN+rVV10 force constants in VASP, 2 runs (100 atoms): 557 to 943 s each on 16 vCPUs (AMD EPYC).", "r²SCAN+rVV10 elastic constants in VASP, 4 runs (100 atoms): 800 to 2,419 s each on 16 vCPUs (AMD EPYC, Intel Xeon).", "HSE06 levels in VASP, 4 runs (100 atoms): 175 to 1,424 s each on 16 vCPUs (AMD EPYC, Intel Xeon).", "r²SCAN optical spectrum in VASP, 4 runs (100 atoms): 330 to 988 s each on 16 vCPUs (AMD EPYC, Intel Xeon).", "r²SCAN+rVV10 force constants in VASP, with no result: 273 s on 16 vCPUs (AMD EPYC).", "r²SCAN+rVV10 elastic constants in VASP, with no result, 2 runs: 800 to 1,642 s each on 16 vCPUs (AMD EPYC, Intel Xeon).", "r²SCAN response to a field in VASP, with no result: 125 s on 16 vCPUs (AMD EPYC)."]}